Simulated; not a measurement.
{"formula": "Ca2RuSbO6", "space_group": "P2_1/c", "property": "refractive index and optical absorption", "method": {"name": "r²SCAN by independent particles, moved to HSE06's gap, without excitons, local fields, phonons or spin–orbit coupling", "program": "dft", "known_error": "We have no test on magnets, and in our tests on 54 other crystals with direct gaps over 1.2 eV, it missed the refractive index measured below the gap by 3% on average."}, "notes": ["Spin–orbit coupling, which is left out, may change the gap and this spectrum.", "The onsets share the error of HSE06's gap. In our one test on a magnet of a 4d or 5d metal HSE06's gap was about 2 eV wider than the measured one, and in 44 magnetic insulators of 3d metals it missed by 0.7 eV on average.", "The remaining notes are on the crystal's structure and ground state.", "The magnetic orders were compared without spin–orbit coupling, which is strong on Ru, and can change which is lowest.", "r²SCAN can choose the wrong magnetic order, or give one to a crystal that really has none."], "caution": "Some of these results are doubtful; see the notes after them.", "values": {"refractive_index_at_long_wavelengths": 2.25, "electronic_permittivity": 5.05, "refractive_index_at_589_nm": 2.52, "refractive_index_at_589_nm_by_polarisation": {"perpendicular to the bc plane": 2.41, "along c": 2.57, "along b": 2.58}, "birefringence_at_long_wavelengths": 0.028, "birefringence_at_589_nm": 0.167, "abbe_number": null, "onset_of_direct_absorption_at_1_per_μm_eV": 2.26, "onset_above_band_gap_eV": 0.0, "onset_of_direct_absorption_at_10_per_μm_eV": 2.29, "direct_absorption_at_589_nm_per_μm": 0, "efficiency_of_an_ideal_solar_cell_0.5_μm_thick_by_direct_absorption_percent": 17.2}, "structure": {"cell": {"a": 5.408, "b": 5.673, "c": 9.338, "beta": 124.3}, "sites": [["Ca", "4e", 0.232, 0.0574, 0.7503], ["Ru", "2a", 0, 0, 0], ["Sb", "2d", 0.5, 0, 0.5], ["O", "4e", 0.152, 0.1901, 0.4503], ["O", "4e", 0.2553, 0.706, 0.4474], ["O", "4e", 0.3544, 0.0382, 0.2516]], "relaxed_in": "r²SCAN", "starting_structure": "a calculated one from the Alexandria database"}, "ground_state": {"method": "r²SCAN", "program": "dft", "energy_above_hull_meV_per_atom": 62, "magnetic_order": "antiferromagnetic"}, "notes_on_the_results": {"notes": ["Every transition is moved up by 1.52 eV, which makes the least direct gap 2.26 eV, as in HSE06. That is also its band gap.", "The transition across r²SCAN's least direct gap is forbidden or nearly so: its Kane energy 2|p|²/m is under 0.01 eV. No transition at that point up to 3.0 eV higher has a mean Kane energy of 1 eV. But absorption is strong just above that gap, so the transition across the least direct gap doesn't describe the edge.", "The polarisations' onsets lie close together: their spread, from where one reaches 1 per μm to where all do, is 0.01 eV.", "Up to 9 eV, the mean ε₂, smoothed by 0.1 eV, has peaks of 1.9 at 2.4 eV, 4.0 at 3.7 eV, 2.4 at 5.2 eV and 4.9 at 7.7 eV.", "The mean index doesn't rise from 656 nm to 486, where it is 2.41 and 2.24, so it has no Abbe number.", "Sunlight (AM1.5G) offers 9.6 mA/cm² above the band gap of 2.26 eV, of which a film 500 nm thick on a mirror, with no reflection at its front, absorbs 9.5. With only the radiative loss of a perfect absorber with that gap, a film's efficiency would be 17.2%. That is as uncertain as the absorption near the edge.", "The shift exceeds the gap that it corrects, so the strength of the absorption near the edge is uncertain. Where that absorption is strong, the index is uncertain too, even at long wavelengths. In a magnet one shift for all transitions is crude, and those within an ion's own shell, which colour many such crystals, are missing. If p, d or f levels of Sb form a band edge, spin–orbit coupling mixes them, which can brighten a weak or forbidden transition, though not one that parity forbids.", "The remaining notes are on the crystal's structure and ground state.", "Without a U, the gap in r²SCAN of a compound with moments on an open d shell can be several times too narrow."]}, "run_times": {"this_property": ["HSE06 single point with band energies (40 atoms, 18 k-points, bands at 9 k-points, spin-polarised): 1.8 min on 32 vCPUs (AMD EPYC).", "r²SCAN single point with independent-particle optics (40 atoms, 96 k-points, 342 bands, k·p interpolation between the k-points, spin-polarised): 4.2 min on 16 vCPUs (AMD EPYC).", "r²SCAN single point with independent-particle optics (40 atoms, 96 k-points, 1 k-point for the optics, 110 empty bands, spin-polarised): 3.0 min on 16 vCPUs (AMD EPYC).", "Together these used 2.9 vCPU-hours."]}}